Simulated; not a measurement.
{"formula": "CaFe5Si3", "space_group": "Cmcm", "property": "magnetic ground state among collinear orders", "method": {"name": "r²SCAN", "program": "dft", "known_error": "On metals of V to Ni other than oxides and halides in our tests, it told rightly whether a magnet has a net moment or is an antiferromagnet in 82 of 96, made strong magnets' net moments 14% too large on average, and gave moments to 13 of 22 that have no magnetic order. Its competing phases and elements may have used any of our builds. Put on one zero, their energies agreed within 0.13 meV per atom in nine of ten, but about one magnetic run in fifty ended in another state."}, "notes": ["The moments are spins alone, and a site's is that within a sphere whose radius is about 0.4 of its atom's shortest bond.", "A label such as Fe1 counts that element's sites, in the structure's order.", "Moments that are too large can reverse the polarisation's sign, as they do in iron.", "r²SCAN puts the magnetic metals Cr, Fe and Co too low in energy beside many of their compounds, so one that has been made can seem unstable, most of all where that element is among its competing phases.", "In our tests r²SCAN made most magnetic metals' net moments too large, a few by over half. A weak moment can be several times too large, and even a large one may not be real."], "caution": "Some of these results are doubtful; see the notes after them.", "values": {"magnetic_order": "ferromagnetic", "kind_of_order_is_decided_in_this_method": true, "net_moment_μB_per_formula_unit": 11.35, "magnetisation_T": 1.01, "site_moments_μB": {"Ca": -0.05, "Fe1": 2.55, "Fe2": 2.3, "Fe3": 2.47, "Si1": -0.11, "Si2": -0.11}, "spin_polarisation_at_fermi_level_percent": -14, "list_of_orders": [{"order": "parallel spins", "energy_meV_per_magnetic_atom": 0}, {"order": "spins opposed in none of the Fe1–Fe2 pairs at 2.45 Å, none of the Fe3–Fe3 pairs at 2.55 Å, none of the Fe1–Fe3 pairs at 2.56 Å, all of the Fe2–Fe2 pairs at 2.68 Å and none of the Fe3–Fe3 pairs at 3.58 Å", "energy_meV_per_magnetic_atom": 25}, {"order": "spins opposed in none of the Fe1–Fe2 pairs at 2.45 Å, all of the Fe3–Fe3 pairs at 2.55 Å, none of the Fe1–Fe3 pairs at 2.56 Å, none of the Fe2–Fe2 pairs at 2.68 Å and none of the Fe3–Fe3 pairs at 3.58 Å", "energy_meV_per_magnetic_atom": 39}, {"order": "spins opposed in all of the Fe1–Fe2 pairs at 2.45 Å, none of the Fe3–Fe3 pairs at 2.55 Å, none of the Fe1–Fe3 pairs at 2.56 Å, none of the Fe2–Fe2 pairs at 2.68 Å and none of the Fe3–Fe3 pairs at 3.58 Å", "energy_meV_per_magnetic_atom": 130}]}, "structure": {"cell": {"a": 3.649, "b": 12.273, "c": 11.697}, "sites": [["Ca", "4c", 0, 0.1608, 0.25], ["Fe", "4a", 0, 0, 0], ["Fe", "8f", 0, 0.1918, 0.5578], ["Fe", "8f", 0, 0.4427, 0.141], ["Si", "4c", 0, 0.8736, 0.25], ["Si", "8f", 0, 0.3796, 0.5529]], "relaxed_in": "r²SCAN", "starting_structure": "a calculated one from the Alexandria database"}, "ground_state": {"method": "r²SCAN", "program": "dft", "energy_above_hull_meV_per_atom": 68}, "notes_on_the_results": {"notes": ["By their coarse meshes of k-points, the list's energies can be several meV off.", "The polarisation is averaged over about 0.1 eV, and is negative since it favours the minority spin.", "This is the lowest state found from 34 collinear starts. The list's distances and energies, per Fe, are from rougher runs with fewer k-points, on the structure relaxed from parallel spins. With the two compared states relaxed and with the full k-points, the best other state lies 15.4 meV per Fe higher. The list leaves out further states, from +65 up."]}}